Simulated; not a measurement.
{"formula": "Ag2Au9In", "space_group": "P4/mmm", "property": "plasma frequency and Fermi velocity", "method": {"name": "r²SCAN", "program": "The DFT code and BoltzTraP2 26.3.1", "known_error": "In our tests on 28 metals, its plasma frequencies missed the measured ones by 13% in the median and were mostly too high, most of all in the magnets Fe and FeSn, at 1.7 and 2.6 times the measured."}, "notes": ["BoltzTraP2 interpolated the bands from 4224 irreducible k-points. The sums over the Fermi surface are at 300 K, without spin–orbit coupling. The plasma frequency is Drude's, unscreened. All electrons are taken to have one mean free path λ, which isn't calculated. Correlations that make electrons heavier are left out."], "values": {"plasma_frequency_eV": 7.59, "rms_fermi_velocity_1e5_m_per_s": 11.7, "resistivity_times_mean_free_path_1e-16_ohm_m2": 10.2, "lowest_plasma_frequency_eV": 7.58, "highest_plasma_frequency_eV": 7.6, "resistivity_times_mean_free_path_along_best_axis_1e-16_ohm_m2": 10.1, "resistivity_times_mean_free_path_along_worst_axis_1e-16_ohm_m2": 10.6}, "structure": {"cell": {"a": 4.154, "c": 12.345}, "sites": [["Ag", "2g", 0, 0, 0.3363], ["Au", "1c", 0.5, 0.5, 0], ["Au", "2e", 0, 0.5, 0.5], ["Au", "2h", 0.5, 0.5, 0.3362], ["Au", "4i", 0, 0.5, 0.1706], ["In", "1a", 0, 0, 0]], "relaxed_in": "r²SCAN", "starting_structure": "a calculated one from the Alexandria database"}, "ground_state": {"method": "r²SCAN", "program": "dft", "energy_above_hull_meV_per_atom": 7, "magnetic_order": "none"}, "notes_on_the_results": {"notes": ["The plasma frequency is 7.60 eV in the ab plane and 7.58 along c, with a root mean square of 7.59. On their own k-mesh, these sums have 0.28 states per eV and atom at the Fermi level.", "The resistivity times λ is 10.1 × 10⁻¹⁶ Ω m² in the ab plane and 10.6 along c, with a harmonic mean of 10.2."]}, "run_times": {"this_property": ["r²SCAN single point with band energies (12 atoms, 196 k-points, bands at 50 k-points): 22 s on 4 vCPUs (Intel Xeon).", "r²SCAN single point with band energies, 17 runs (12 atoms, 196 k-points): from 16 s (bands at 532 k-points) to 78 s (bands at 704 k-points) on 16 vCPUs, summing to 9.7 min.", "BoltzTraP2, band interpolation and Boltzmann transport, 5 runs (12 atoms, 8 bands): from 19 s (50 irreducible k-points) to 31 s (1,598 irreducible k-points) on 4 vCPUs (Intel Xeon), summing to 1.9 min.", "BoltzTraP2, band interpolation and Boltzmann transport (12 atoms, 8 bands, 4,224 irreducible k-points): 1.9 min on 32 vCPUs (AMD EPYC).", "Together these used 3.7 vCPU-hours."]}}